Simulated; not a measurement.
{"formula": "ScAl2F9", "space_group": "P-3m1", "property": "surface energy and band edges", "of": {"face": "(1 0 -1 0)", "termination": "half a plane of F, with AlF at 0.72 Å, 2 F at 1.48 Å and ScF at 2.28 Å beneath it as cut"}, "method": {"name": "r²SCAN on a slab, with HSE06 for the band edges that are marked so", "program": "dft", "known_error": "In our tests on ten faces, ionisation energies were on average 0.4 eV off in HSE06 and 0.8 in r²SCAN, and up to 1.1 and 1.7 too low (MgO), and seven faces' affinities 0.3 and 0.4 eV off on average, and up to 0.9 and 1.2; the surface energy is untested."}, "notes": ["The band edges are the crystal's own, and leave out the face's states in the gap.", "The cut leaves half of one plane on each side, and a face that ends in a whole plane can have very different values.", "The cut breaks 11.6 Al–F (1.79 to 1.82 Å) bonds per nm², for the two new faces together.", "The slab is bare and stoichiometric. A learned potential (PET-OMat) chose its cut and starting positions, from which r²SCAN relaxed it, with its middle held. A reconstruction may have been missed.", "The remaining notes are on the crystal's structure and ground state.", "The gap of a halide in r²SCAN is typically 25 to 35% too narrow, by our tests."], "caution": "Some of these results are doubtful; see the notes after them.", "values": {"surface_energy_J_per_m2": 0.86, "ionisation_energy_eV": 11.31, "electron_affinity_eV": 3.86, "ionisation_energy_hse06_eV": 12.53, "electron_affinity_hse06_eV": 3.21, "gap_at_face_eV": 6.84, "filled_surface_states_above_valence_top_eV": 0.62, "tensile_surface_stress_averaged_over_directions_N_per_m": 0.0, "outer_atoms_move_out_from_slab_middle_A": {"F": 0.39}}, "structure": {"cell": {"a": 5.269, "c": 6.531}, "sites": [["Sc", "1a", 0, 0, 0], ["Al", "2d", "1/3", "2/3", 0.3471], ["F", "3f", 0.5, 0, 0.5], ["F", "6i", 0.1749, 0.8251, 0.1843]], "relaxed_in": "r²SCAN", "starting_structure": "a calculated one, made by putting other elements into a structure from the Materials Project or the Crystallography Open Database and relaxing it with the learned potential PET-OMat", "slab": {"atoms": 120, "thickness_A": 22.8, "surface_cell": {"a": 5.27, "b": 13.06, "gamma": 90.0}}}, "ground_state": {"method": "r²SCAN", "program": "dft", "energy_above_hull_meV_per_atom": 15, "magnetic_order": "none"}, "notes_on_the_results": {"notes": ["Relaxing moves F atoms by up to 1.3 Å, so the values are of a face that has rearranged, and may no longer end as it was cut.", "The gap is wider than any in our tests, so the band edges may be off by more than in those.", "The surface stress isn't converged with thickness: a thinner slab gives 0.7 N/m."]}, "run_times": {"this_property": ["The learned potential PET-OMat, first guess at the structure, which DFT may not use (12 atoms): 10 s on 4 vCPUs (AMD EPYC).", "The learned potential PET-OMat, screening and relaxations of candidate slabs, 3 runs (at most 128 atoms): from 1.9 min (1 face) to 22 min (12 faces) on 16 vCPUs (AMD EPYC), summing to 27 min.", "r²SCAN relaxation in a fixed cell, 6 runs (cell with vacuum): from 27 s (72 atoms, 4 k-points, 5 steps) to 60 s (120 atoms, 8 k-points, 7 steps) on 16 vCPUs (AMD EPYC), summing to 4.3 min.", "r²SCAN single point, 11 runs: from 10 s (72 atoms, 3 k-points, cell with vacuum) to 2.5 min (60 atoms, 121 k-points, cell with vacuum) on 16 vCPUs (AMD EPYC), summing to 6.7 min.", "r²SCAN single point, 5 runs: from 12 s (12 atoms, 112 k-points) to 39 s (48 atoms, 6 k-points, cell with vacuum) on 4 vCPUs (AMD EPYC), summing to 1.7 min.", "r²SCAN single point with band energies, 3 runs (cell with vacuum): from 51 s (72 atoms, 12 k-points, bands at 18 k-points) to 85 s (120 atoms, 6 k-points, bands at 17 k-points) on 16 vCPUs (AMD EPYC), summing to 3.4 min.", "r²SCAN single point with band energies, 2 runs (12 atoms, bands at 1 k-point): 6 s (36 k-points) and 7 s (4×4×4 k-mesh) on 4 vCPUs (AMD EPYC).", "HSE06 single point with band energies (12 atoms, 36 k-points, bands at 2 k-points): 11 s on 16 vCPUs (AMD EPYC).", "HSE06 single point, 3 runs (cell with vacuum): from 45 s (72 atoms, 3 k-points) to 2.5 min (72 atoms, 4 k-points) on 16 vCPUs (AMD EPYC), summing to 4.3 min.", "Together these used 12 vCPU-hours.", "These runs were for 4 cuts of its faces together."]}}